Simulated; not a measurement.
{"formula": "Mg2CdS3", "space_group": "Fdd2", "property": "point defect", "of": {"defect": "In on Cd's site"}, "method": {"name": "HSE06 supercell at one k-point, with the atoms held where r²SCAN left them after a search in PBEsol, and corrected for its size", "program": "VASP 6.6.1, with our DFT code for the band gap and the permittivities, and pydefect 0.10.1 for the correction"}, "notes": ["Charges from +1 to −1 were calculated, in a supercell of 72 atoms whose images lie 11.5 Å apart. There, at one mean-value k-point, away from Γ, VASP relaxed eleven defect structures with PBEsol, and then, with r²SCAN, the best at each charge that the defect held. A relaxation stops, often at its first step in the second functional, once it is predicted to gain under 4 meV more in the first or 8 meV in the second, and that gain is counted. One that runs out of steps may have up to 50 meV left. The size correction (after Kumagai and Oba) uses a static permittivity of 7.0 to 7.1 by axis.", "Only the nearest neighbours are listed, so longer bonds may be left out.", "The remaining notes are on the crystal's structure and ground state.", "The gap in r²SCAN is typically 20 to 30% too narrow, by our tests."], "caution": "Some of these results are doubtful; see the notes after them.", "structure": {"cell": {"a": 8.102, "b": 24.308, "c": 11.464}, "sites": [["Mg", "8a", 0, 0, 0], ["Mg", "8a", 0, 0, 0.4994], ["Mg", "16b", 0.0008, 0.166, 0.4989], ["Cd", "16b", 0.0007, 0.3319, 0.4992], ["S", "16b", 0.0003, 0.2464, 0.3703], ["S", "16b", 0.0077, 0.0814, 0.8751], ["S", "16b", 0.0073, 0.4171, 0.8775]], "relaxed_in": "r²SCAN", "starting_structure": "a calculated one from the Alexandria database"}, "values": {"host_band_gap_eV": 3.57, "stable_charges": null, "transition_levels": [{"charges": "+1/0", "above_valence_band_eV": null, "below_conduction_band_eV": null}, {"charges": "0/-1", "above_valence_band_eV": null, "below_conduction_band_eV": null}]}, "ground_state": {"method": "r²SCAN", "program": "our DFT code", "energy_above_hull_meV_per_atom": 21, "magnetic_order": "none"}, "notes_on_the_results": {"notes": ["VASP then ran HSE06 on three of the defect's structures and on the perfect cell, with the atoms held. Those are the states that were stable in r²SCAN or might become so, and the hybrid hasn't tested any other charge. The valence-band top is the perfect cell's highest level, moved by r²SCAN's step from its k-point to the true top, and the gap of 3.6 eV is HSE06's by our DFT code.", "As the Fermi level rises through the gap, the defect's charge seems to go from +1 to 0, then −1. (+1/0) isn't settled: at a charge of 0, the study in r²SCAN, with self-interaction taken out, traps its electron, and the hybrid binds it less than that study does, and by under 0.6 eV if at all, on a structure from that study. Whatever that state's energy, the charges +1 and −1 cross 3.34 eV above the valence-band top and 0.23 eV below the conduction-band bottom, so the donor level is at least that deep. (0/−1) isn't settled: at a charge of 0, the study in r²SCAN, with self-interaction taken out, traps its electron, and the hybrid binds it less than that study does, and by under 0.6 eV if at all, on a structure from that study. The charge of −1 may not be stable at all, since the state at a charge of 0 may lie lower.", "Counting from the valence-band top, the study from r²SCAN's energies, in the same gap, has (+1/0) at 2.73 eV. That study's energy at a charge of 0 isn't plain r²SCAN's, whose self-interaction tends to spread a carrier. The trapped electron's energy is taken from its orbital, as calculated in the same structure without that carrier. Not all of that study's levels are settled.", "At a charge of +1, it has 4 S at 2.49 Å, where Cd had 4 S at 2.55 Å. At a charge of −1, it has 4 S at 2.82 to 2.95 Å and 1 Mg at 3.43 Å, where Cd had 4 S at 2.55 Å, and lies 0.7 Å off the site.", "With self-interaction taken out, the study in r²SCAN traps an electron 0.84 eV from the conduction-band bottom, at a charge of 0. Methods can differ by half an eV or more on such a carrier, even on one structure.", "These further numbers aren't settled. A state at a charge of 0 isn't counted, since a carrier is bound less than in r²SCAN with its self-interaction taken out. If it is counted, then by HSE06's own states, at +1, 0 and −1, (+1/0) lies 0.26 eV below the conduction-band bottom, and (0/−1) lies 0.20 eV below the conduction-band bottom.", "No starting structure put a second electron into the first one's distortion, so a state with two may lie lower than any here, which would deepen its level or add one.", "HSE06 often makes so wide a gap too narrow, by a few tenths of an eV or, in the widest, by over 2 eV, so levels may lie further from one edge or both than is given, and one just inside the true gap may be missed."], "on_the_method": {"known_error": "Twenty donors' levels were 0.13 eV from measured ones on average, but the eight deeper than 0.1 eV were 0.3 off and the worst 1.2."}}, "run_times": {"this_property": ["Our DFT code, r²SCAN single point (24 atoms, 25 k-points): 18 s on 4 vCPUs (Intel Xeon 6975P-C).", "Our DFT code, HSE06 single point (24 atoms, 15 k-points): 1.9 min on 16 vCPUs (Intel Xeon).", "Our DFT code, r²SCAN single point with band energies (24 atoms, 32 k-points, bands at 4 k-points): 29 s on 4 vCPUs (Intel Xeon 6975P-C).", "Our DFT code, r²SCAN DFPT Γ-point phonons, permittivity and Born charges with their ground state (24 atoms, 25 k-points, further k-points of its own for the field's response): 98 s on 16 vCPUs (AMD EPYC).", "pydefect, finite-size charge corrections, 17 runs: 2 to 4 s each on 4 vCPUs (AMD EPYC), summing to 42 s.", "Its runs, timed or not, include those on the perfect crystal, and the semilocal search for the defect's structures."]}}